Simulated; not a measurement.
{"material": "Rh(111) on CeO₂(111) (fluorite structure)", "family": "metal films on oxides and halides", "design": {"metal": "Rh(111)", "substrate": "CeO2(111)"}, "interface": "Rh(111) on CeO₂(111) (fluorite structure)", "metal_structure": "fcc", "model": "A clean film on a clean face, at 0 K. It is strained to a common cell with at least six of its atoms to a layer, and never to a smaller one or a multiple of that, even where the two lattices match, so it usually meets the face at many different sites. The work of adhesion is the work to part them, or twice the metal's surface energy if that is less. The contact angle follows from it by the Young–Dupré equation.", "method": "r²SCAN+rVV10 with PAW at 450 eV, in the DFT code. The learned potential PET-MAD searched for the face's reconstruction and the film's placing, and DFT relaxed the lowest that it found, with the ceramic's lower half held and the film's outer layers rigid. There is no dipole correction. Each material's crystal and surface energy, and an insulator's band edges, were calculated once beforehand, and aren't among this design's timed runs.", "check_against_measurements": {"summary": "The work of adhesion was compared with published wetting, mostly read at second hand (Harding 1970, Ogino 1973, Li 1992, Gladkikh 2015, and others). Nearly all is of liquid drops, whose works were divided by 0.78, the median ratio of the liquids' measured tensions to the calculated surface energies. On 46 pairs, changes were 0.73 J/m² off, against 0.84 for predicting none, but changes of substrate alone were no better than predicting none, and Fe, Co and Ni on silica came out about 1 J/m² too low. So the least change is supported only for a change of metal. A single contact angle, fitted to all pairs, does better, at 0.60. Pairs that reacted in the laboratory were left out, though some are allowed here, such as Ti on MgO. The angle was not scored, and the height and the barrier are unchecked. Three pairs that were found later, on Y₂O₃ and BaTiO₃, were missed by 0.4 to 0.6 J/m², and leave those figures nearly as they are. Only 16 of the listed crystals were compared, so the rest are unchecked, as are films of Sb, Bi and compounds.", "properties": {"work of adhesion": {"bar": "missed, with an error in a change of 0.73 J/m² where at most 0.45 was allowed, and 73% of signs right where 80% were needed", "least_change_taken_as_resolved": "0.8 J/m²"}}, "failed": {"a work of adhesion's change between two substrates": "an error in a change of 0.68 J/m², against a bar of 0.45 and 0.60 for predicting no change"}}, "known_limit": "The work to part is the strained film's, while the metal's surface energy is the unstrained one. The contact angle, the cap on the work of adhesion and any interface energy therefore mix the two, and may be biased where the strain changes the film's area by over 5%, as it does in this cell. The size of that bias wasn't calculated.", "warnings": ["A barrier below about 1 eV may be no barrier at all, since r²SCAN's Fermi level stops near its own conduction edge, which lies up to 0.8 eV below HSE06's.", "There is no Hubbard U, and no spin unless the metal is a magnet, so electrons that pass to the oxide's cations are poorly described."], "work_of_adhesion_J_per_m2": 1.66, "work_to_part_J_per_m2": 1.66, "work_to_part_before_sides_relax_J_per_m2": 2.06, "work_to_part_by_PET_MAD_J_per_m2": 1.29, "given_back_as_sides_relax_J_per_m2": {"film": 0.31, "ceramic": 0.09}, "contact_angle_degrees": 112, "metal_surface_energy_J_per_m2": 2.67, "ceramic_surface_energy_mean_of_both_faces_J_per_m2": 1.06, "first_layer_above_highest_ceramic_atom_angstrom": 2.05, "first_layer_to_nearest_ceramic_atom": {"Rh–O": {"least_angstrom": 2.04, "mean_angstrom": 2.53, "film_atoms": 9, "film_atoms_near_the_least": 4, "near_means_within_angstrom": 0.35}, "Rh–Ce": {"least_angstrom": 3.08, "mean_angstrom": 3.32, "film_atoms": 9, "film_atoms_near_the_least": 7, "near_means_within_angstrom": 0.35}}, "in_the_top_angstrom_of_a_cell_of_the_bare_face": "1 O and 1 Ce", "area_angstrom2": 50.9, "film_principal_strains": [-0.046, -0.046], "angle_as_laid_between_film_shortest_in_plane_bond_and_face_shortest_repeat_degrees": 0.0, "k_mesh": [4, 4, 1], "electron_barrier_with_HSE06_edges_eV": 0.92, "ceramic_HSE06_gap_on_its_mesh_eV": 3.7, "barrier_range_over_the_middle_atoms_eV": 0.22, "barrier_definition": "The bulk's HSE06 conduction edge, lined up on the electrostatic potential at the slab's middle atoms, less the slab's r²SCAN+rVV10 Fermi level. The range is the span of those atoms' line-ups. That span is between single sites of a thin, relaxed slab, and isn't the mean's error. In 173 test designs the innermost atoms alone moved the mean by at most about 0.25 eV.", "bulk_HSE06_and_r2SCAN_edges_seconds_on_16_CPUs": 5, "structure_relaxed_by_PET_MAD": {"cell_angstrom": [[3.833, 6.639, 0.0], [-7.666, 0.0, 0.0], [0.0, 0.0, 27.789]], "elements": ["O", "O", "O", "O", "Ce", "Ce", "Ce", "Ce", "O", "O", "O", "O", "O", "O", "O", "O", "Ce", "Ce", "Ce", "Ce", "O", "O", "O", "O", "O", "O", "O", "O", "Ce", "Ce", "Ce", "Ce", "O", "O", "O", "O", "Rh", "Rh", "Rh", "Rh", "Rh", "Rh", "Rh", "Rh", "Rh", "Rh", "Rh", "Rh", "Rh", "Rh", "Rh", "Rh", "Rh", "Rh", "Rh", "Rh", "Rh", "Rh", "Rh", "Rh", "Rh", "Rh", "Rh", "Rh", "Rh", "Rh", "Rh", "Rh", "Rh", "Rh", "Rh", "Rh"], "positions_angstrom": [[-0.001, 2.213, 5.5], [1.915, 5.532, 5.5], [-3.835, 2.213, 5.5], [-1.918, 5.532, 5.5], [-1.918, 1.107, 6.263], [-0.002, 4.426, 6.263], [-5.751, 1.107, 6.263], [-3.835, 4.426, 6.263], [-0.001, 6.639, 7.05], [-1.918, 3.319, 7.05], [3.832, 6.639, 7.05], [1.915, 3.319, 7.05], [-1.918, 1.106, 8.576], [-0.001, 4.426, 8.576], [-5.751, 1.106, 8.576], [-3.834, 4.426, 8.576], [-3.833, 0.0, 9.373], [-1.917, 3.32, 9.373], [0.0, 0.0, 9.373], [1.917, 3.32, 9.373], [0.016, 2.22, 10.2], [1.917, 5.522, 10.179], [-3.842, 2.218, 10.181], [-1.922, 5.53, 10.175], [0.013, 6.643, 11.725], [-1.923, 3.288, 11.74], [3.801, 6.647, 11.741], [1.941, 3.334, 11.784], [-0.012, 2.205, 12.533], [1.919, 5.525, 12.515], [-3.838, 2.22, 12.518], [-1.903, 5.541, 12.456], [-1.975, 1.078, 13.388], [-0.026, 4.42, 13.309], [-5.768, 1.086, 13.309], [-3.743, 4.478, 13.396], [-9.366, 7.172, 15.261], [-4.221, 7.149, 15.704], [-6.866, 11.524, 15.262], [-6.735, 7.172, 15.158], [-1.697, 11.589, 15.766], [-8.058, 9.329, 15.767], [-4.22, 11.536, 15.261], [-2.935, 9.366, 15.733], [-5.498, 9.36, 15.7], [-9.307, 8.615, 17.923], [-4.202, 8.638, 17.915], [-10.556, 6.412, 17.783], [-6.757, 8.63, 17.917], [-5.487, 6.429, 17.916], [-8.023, 10.858, 17.902], [-8.012, 6.438, 17.425], [-2.942, 10.868, 17.924], [-5.474, 10.888, 17.777], [-1.645, 10.115, 20.102], [-4.2, 10.115, 20.102], [-2.922, 7.902, 20.102], [-6.756, 10.115, 20.102], [-5.478, 7.902, 20.102], [-4.2, 5.689, 20.102], [-8.034, 7.902, 20.102], [-6.756, 5.689, 20.102], [-9.311, 5.689, 20.102], [-9.311, 7.164, 22.289], [-4.2, 7.164, 22.289], [-6.756, 11.59, 22.289], [-6.756, 7.164, 22.289], [-1.645, 11.59, 22.289], [-8.034, 9.377, 22.289], [-4.2, 11.59, 22.289], [-2.922, 9.377, 22.289], [-5.478, 9.377, 22.289]]}, "structure_relaxed_by_DFT": {"cell_angstrom": [[3.833, 6.639, 0.0], [-7.666, 0.0, 0.0], [0.0, 0.0, 27.789]], "elements": ["O", "O", "O", "O", "Ce", "Ce", "Ce", "Ce", "O", "O", "O", "O", "O", "O", "O", "O", "Ce", "Ce", "Ce", "Ce", "O", "O", "O", "O", "O", "O", "O", "O", "Ce", "Ce", "Ce", "Ce", "O", "O", "O", "O", "Rh", "Rh", "Rh", "Rh", "Rh", "Rh", "Rh", "Rh", "Rh", "Rh", "Rh", "Rh", "Rh", "Rh", "Rh", "Rh", "Rh", "Rh", "Rh", "Rh", "Rh", "Rh", "Rh", "Rh", "Rh", "Rh", "Rh", "Rh", "Rh", "Rh", "Rh", "Rh", "Rh", "Rh", "Rh", "Rh"], "positions_angstrom": [[-0.001, 2.213, 5.5], [1.915, 5.532, 5.5], [-3.835, 2.213, 5.5], [-1.918, 5.532, 5.5], [-1.918, 1.107, 6.263], [-0.002, 4.426, 6.263], [-5.751, 1.107, 6.263], [-3.835, 4.426, 6.263], [-0.001, 6.639, 7.05], [-1.918, 3.319, 7.05], [3.832, 6.639, 7.05], [1.915, 3.319, 7.05], [-1.918, 1.106, 8.576], [-0.001, 4.426, 8.576], [-5.751, 1.106, 8.576], [-3.834, 4.426, 8.576], [-3.833, 0.0, 9.373], [-1.917, 3.32, 9.373], [0.0, 0.0, 9.373], [1.917, 3.32, 9.373], [0.018, 2.224, 10.203], [1.921, 5.518, 10.19], [-3.844, 2.225, 10.19], [-1.921, 5.53, 10.172], [0.024, 6.654, 11.721], [-1.913, 3.281, 11.749], [3.802, 6.663, 11.748], [1.934, 3.33, 11.803], [-0.001, 2.213, 12.527], [1.923, 5.534, 12.52], [-3.83, 2.219, 12.52], [-1.897, 5.544, 12.454], [-1.975, 1.074, 13.441], [-0.027, 4.441, 13.316], [-5.752, 1.076, 13.315], [-3.737, 4.483, 13.4], [-9.34, 7.177, 15.269], [-4.218, 7.148, 15.671], [-6.836, 11.541, 15.262], [-6.756, 7.162, 15.201], [-1.674, 11.576, 15.694], [-8.059, 9.355, 15.694], [-4.201, 11.556, 15.272], [-2.946, 9.361, 15.706], [-5.499, 9.366, 15.67], [-9.313, 8.618, 17.858], [-4.21, 8.633, 17.89], [-10.585, 6.409, 17.762], [-6.764, 8.625, 17.861], [-5.494, 6.425, 17.86], [-8.044, 10.845, 17.855], [-8.029, 6.429, 17.487], [-2.941, 10.86, 17.857], [-5.49, 10.864, 17.76], [-1.651, 10.111, 20.063], [-4.207, 10.111, 20.063], [-2.929, 7.898, 20.063], [-6.762, 10.111, 20.063], [-5.484, 7.898, 20.063], [-4.207, 5.684, 20.063], [-8.04, 7.898, 20.063], [-6.762, 5.684, 20.063], [-9.318, 5.684, 20.063], [-9.318, 7.16, 22.25], [-4.207, 7.16, 22.25], [-6.762, 11.586, 22.25], [-6.762, 7.16, 22.25], [-1.651, 11.586, 22.25], [-8.04, 9.373, 22.25], [-4.207, 11.586, 22.25], [-2.929, 9.373, 22.25], [-5.484, 9.373, 22.25]]}, "run_times": ["search of a film's placings with PET-MAD (72 atoms): 79 s on 16 vCPUs (Intel Xeon).", "r²SCAN+rVV10 relaxation of a slab, 3 runs (36 to 72 atoms): 113 to 1,229 s each on 16 vCPUs (AMD EPYC, Intel Xeon).", "r²SCAN+rVV10 relaxation of a slab, 2 runs (36 atoms): 78 to 289 s each on 16 vCPUs (AMD EPYC, Intel Xeon).", "r²SCAN+rVV10 levels of a slab (72 atoms): 261 s on 16 vCPUs (AMD EPYC)."]}